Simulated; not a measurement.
{"formula": "Mn2SiO4", "space_group": "Pnma", "property": "relaxed structure and ground state", "method": {"name": "PBEsol", "program": "VASP 6.6.1", "in_general": "The crystal is relaxed with density functional theory in VASP, a plane-wave PAW code, using PBEsol, a GGA functional, with spin. DFT starts from a learned potential's guess (PET-MAD or PET-OMat) where that lies near the starting structure, and from the starting structure too where the guess goes far. A few collinear magnetic orders are tried wherever a moment survives, and the relaxation keeps the starting symmetry unless such an order lowers it. All this is at 0 K, for perfectly ordered crystals, without zero-point energy, spin–orbit coupling, a Hubbard U or long-range dispersion forces. VASP gives the energies, forces and stresses, and our own optimiser moves the atoms and the cell, with the stress corrected for the finite cutoff."}, "values": {"volume_Å3_per_atom": 11.31, "density_g_per_cm3": 4.24, "formation_energy_eV_per_atom": -1.923, "band_gap_eV": 1.19, "least_direct_gap_eV": 1.26, "magnetic_order": "antiferromagnetic", "net_spin_moment_μB_per_formula_unit": 0.0, "largest_atomic_spin_moment_μB": 4.08}, "structure": {"cell": {"a": 10.447, "b": 6.212, "c": 4.878}, "sites": [["Mn", "4a", 0, 0, 0], ["Mn", "4c", 0.2171, 0.25, 0.482], ["Si", "4c", 0.4028, 0.25, 0.9261], ["O", "4c", 0.0495, 0.25, 0.7123], ["O", "4c", 0.4056, 0.25, 0.2603], ["O", "8d", 0.1651, 0.5378, 0.2831]], "relaxed_in": "PBEsol", "starting_structure": "a measured one from the Crystallography Open Database", "before_relaxation": {"space_group": "Pnma", "cell": {"a": 10.6, "b": 6.258, "c": 4.903}, "sites": [["Mn", "4a", 0, 0, 0], ["Mn", "4c", 0.2197, 0.25, 0.488], ["Si", "4c", 0.4034, 0.25, 0.9275], ["O", "4c", 0.044, 0.25, 0.711], ["O", "4c", 0.4069, 0.25, 0.2577], ["O", "8d", 0.1636, 0.5417, 0.2874]]}}, "measured": ["Measured at an unlisted temperature: a = 10.600 Å, b = 6.258 Å and c = 4.903 Å (Yamazaki and Toraya, Journal of Applied Crystallography, 1999; COD 9015849). The relaxed volume is 2.7% smaller. In the measured cell, the relaxed fractional coordinates put every atom within 0.06 Å of its measured place."], "notes_on_the_results": {"notes": ["Relaxed Mn₂SiO₄: space group Pnma, 28 atoms in the primitive cell, 11.31 Å³ per atom, 4.24 g/cm³", "Neighbours: Mn1 has 6 O (2 at 2.16, 2 at 2.18 and 2 at 2.22 Å) [MnO₆ octahedron, angles 73 to 107°]. Mn2 has 6 O at 2.08 to 2.33 Å [MnO₆ octahedron, uneven bonds, angles 69 to 116°]. Si has 4 O (1 at 1.63, 2 at 1.65 and 1 at 1.67 Å) [SiO₄ tetrahedron, angles 103 to 115°]. O1 has 1 Si at 1.67 Å and 3 Mn (1 at 2.08 and 2 at 2.16 Å). O2 has 1 Si at 1.63 Å and 3 Mn (2 at 2.18 and 1 at 2.25 Å). O3 has 1 Si at 1.65 Å and 3 Mn (1 at 2.11, 1 at 2.22 and 1 at 2.33 Å). The shortest Mn–Si distance is 2.79 Å, Mn–Mn 3.11 Å and Si–Si 3.78 Å.", "Formation energy: −1.923 eV per atom, from α-Mn (space group I-43m, taken as ferrimagnetic, unlike the real metal), Si (space group Fd-3m) and O₂ molecules.", "Magnetism: antiferromagnetic, with no net moment. Spins are parallel out to 3.34 Å, and opposed in all of the Mn1–Mn2 pairs at 3.62 Å and in all at 3.73 Å. The spins form alternating (001) layers, 2.4 Å apart. The moments within atomic spheres, whose radii are about 0.4 of each atom's shortest bond and so grow with it, are Mn1 ±4.08, Mn2 ±4.00, O1 ±0.04, O2 ±0.08 μB.", "This is the lowest state found from 35 collinear starts. On the structure relaxed from parallel spins, rougher runs with fewer k-points give the states these energies in meV per Mn, by the share of pairs that are opposed: this order (none of Mn1–Mn1 at 3.12 Å and all of Mn1–Mn2 at 3.66 Å), −75; all of Mn1–Mn1 at 3.12 Å, half of Mn1–Mn2 at 3.66 Å, all of Mn1–Mn1 at 5.79 Å and all at 5.81 Å, −74; all of Mn1–Mn1 at 3.12 Å, half of Mn1–Mn2 at 3.66 Å, all of Mn1–Mn1 at 5.79 Å and none at 5.81 Å, −73; parallel, 0. With each relaxed and with the full k-points, this state lies 81 meV per Mn below parallel spins. The list leaves out further states, from −73 up.", "By our own fit to the orders' energies, the Mn1–Mn1 pairs at 3.12 Å favour opposed spins, yet this order has them parallel. So a non-collinear order, which this search leaves out, is likely to be lower.", "Band gap (PBEsol): 1.19 eV, indirect, from the zone-boundary point k = (0, 0, 0.5) to Γ. The least direct gap is 1.26 eV, at Γ. Here k is in the reciprocal axes of the conventional cell."]}, "run_times": {"this_calculation": ["The learned potential PET-OMat, first guess at the structure, which DFT may not use (28 atoms): 11 s on 4 vCPUs (Intel Xeon).", "VASP, PBEsol single point, 41 runs (spin-polarised): from 95 s (28 atoms, 36 k-points, light settings) to 8.8 min (56 atoms, 16 k-points, light settings) on 32 vCPUs, summing to 2.4 h.", "The learned potential PET-OMat, finite-difference Hessian to precondition DFT's relaxation, 3 runs (28 atoms): 9 to 12 s each on 4 vCPUs, summing to 30 s.", "VASP, PBEsol relaxation, 3 runs (28 atoms, spin-polarised, 4 steps): from 6.0 min to 7.1 min (both of those: 18 k-points) on 32 vCPUs, summing to 20 min.", "VASP, PBEsol single point with band energies (28 atoms, 72 k-points, bands at 105 k-points, spin-polarised): 20 min on 32 vCPUs (Intel Xeon).", "Together these used 97 vCPU-hours."]}}